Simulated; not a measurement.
{"series": "A film of wurtzite AlN (0001), 8 cation planes thick, at the polar bulk's lattice, between two like electrodes, with 1/3 N added for each outermost cation at the top face", "what_changes": "both electrodes", "about": "These values are gathered from the members' own records, and the series may have further members that aren't given here. A pair of members is compared in the methods that have both. The methods disagree on it if two put it in opposite orders, each by more than any stated margin, and it's otherwise too close to tell if one is within that margin. Signs are counted likewise. A percentage is null where the mean size is within the margin. Agreement between methods doesn't show that they're right.", "quantities": [{"quantity": "the electron barrier at the top electrode, with the polarisation pointing towards it, with HSE06's band edges, in eV", "methods_and_checks": ["Each is a shorted, periodic stack at 0 K, relaxed in r²SCAN+rVV10 in VASP from one domain, with interfaces that the learned potential PET-MAD proposed. The other methods are single points on that structure. The electrodes are strained onto the film, by amounts and in cells that can differ between members. An alloy is one ordered arrangement. A stack with an electrode of pure Fe, Co or Ni has collinear spin, and any other has no spin, even if it's magnetic. A barrier is the distance from the Fermi level to the film's band edge, extrapolated to its outermost cations along the straight line of the electrostatic potential at its middle's atoms, whose slope is the field. In a polar (001) fluorite that line is fitted with a tail from each face, which falls to 31% a plane, so its field is the one that the middle would have without the faces' distortions. The values with HSE06's edges are r²SCAN+rVV10's, moved by HSE06's shift of the edge in the film's bulk, so for one bulk their changes are r²SCAN+rVV10's own. These ideal interfaces miss our marks against measured ones, which are rough, oxidised and full of defects. Our 52 barriers with HSE06's edges are a mean of 0.6 eV (28%) off, counting three that we couldn't calculate as wholly wrong, and their changes between electrodes 0.47 eV (94%), with 71% of signs right. In GaN the Fermi level always came out too near the valence band, by up to 1.2 eV. In our own tests, HSE06 in the whole stack differed from its edges alone by a mean of 0.15 eV, and by up to 0.7 (25%). An electrode twice as thick moved two stacks' barriers by up to 0.07 eV (3%), and Quantum ESPRESSO matched VASP's PBEsol barriers to a mean of 0.01 eV (under 1%). Faces of nearly the same energy can have very different barriers, and the search can miss a lower one. Between HfO₂, Hf₀.₅Zr₀.₅O₂ and ZrO₂ on one electrode, beyond the usual shift between those films, 30% of the barriers differed by over 0.25 eV (14% of their mean), and the worst by 2.5 eV, which can reverse the change on switching. So such a difference may come from the face that was found, and not from the film or electrode."], "members": [{"member": "Pt(111)", "note": "Its cell has 25 Å², with an electrode strained by up to 3%. It has doubts on a distorted electrode.", "HSE06's edges on r²SCAN+rVV10's line-up": 3.11}, {"member": "Ru(0001)", "note": "Its cell has 25 Å², with an electrode strained by up to 1%. It has doubts on the k-mesh.", "HSE06's edges on r²SCAN+rVV10's line-up": 3.07}, {"member": "Ti-ended TiN(111)", "note": "Its cell has 25 Å², with an electrode strained by up to 4%. The film is reconstructed at the face that the polarisation points towards, which can move a barrier by several tenths of an eV. It has doubts on spin.", "HSE06's edges on r²SCAN+rVV10's line-up": 3.11}]}, {"quantity": "the electron barrier at the top electrode, with the polarisation pointing towards it, in eV", "methods_and_checks": ["Each is a shorted, periodic stack at 0 K, relaxed in r²SCAN+rVV10 in VASP from one domain, with interfaces that the learned potential PET-MAD proposed. The other methods are single points on that structure. The electrodes are strained onto the film, by amounts and in cells that can differ between members. An alloy is one ordered arrangement. A stack with an electrode of pure Fe, Co or Ni has collinear spin, and any other has no spin, even if it's magnetic. A barrier is the distance from the Fermi level to the film's band edge, extrapolated to its outermost cations along the straight line of the electrostatic potential at its middle's atoms, whose slope is the field. In a polar (001) fluorite that line is fitted with a tail from each face, which falls to 31% a plane, so its field is the one that the middle would have without the faces' distortions. These ideal interfaces miss our marks against measured ones, which are rough, oxidised and full of defects. Our 52 barriers with HSE06's edges are a mean of 0.6 eV (28%) off, counting three that we couldn't calculate as wholly wrong, and their changes between electrodes 0.47 eV (94%), with 71% of signs right. In GaN the Fermi level always came out too near the valence band, by up to 1.2 eV. In our own tests, HSE06 in the whole stack differed from its edges alone by a mean of 0.15 eV, and by up to 0.7 (25%). An electrode twice as thick moved two stacks' barriers by up to 0.07 eV (3%), and Quantum ESPRESSO matched VASP's PBEsol barriers to a mean of 0.01 eV (under 1%). Faces of nearly the same energy can have very different barriers, and the search can miss a lower one. Between HfO₂, Hf₀.₅Zr₀.₅O₂ and ZrO₂ on one electrode, beyond the usual shift between those films, 30% of the barriers differed by over 0.25 eV (14% of their mean), and the worst by 2.5 eV, which can reverse the change on switching. So such a difference may come from the face that was found, and not from the film or electrode."], "members": [{"member": "Pt(111)", "note": "Its cell has 25 Å², with an electrode strained by up to 3%. It has doubts on a distorted electrode.", "r²SCAN+rVV10": 3.01, "PBEsol": 2.56, "LDA": 2.64, "RPBE": 2.61, "TASK": 3.87}, {"member": "Ru(0001)", "note": "Its cell has 25 Å², with an electrode strained by up to 1%. It has doubts on the k-mesh.", "r²SCAN+rVV10": 2.97, "PBEsol": 2.51, "LDA": 2.6, "RPBE": 2.59, "TASK": 3.77}, {"member": "Ti-ended TiN(111)", "note": "Its cell has 25 Å², with an electrode strained by up to 4%. The film is reconstructed at the face that the polarisation points towards, which can move a barrier by several tenths of an eV. It has doubts on spin.", "r²SCAN+rVV10": 3.01, "PBEsol": 2.61, "LDA": 2.71, "RPBE": 2.68, "TASK": 3.75}], "agreement": {"margin": 0.05, "all methods": {"on_each_member's_sign": {"agree": 3, "disagree": 0}, "on_each_pair's_order": {"agree": 0, "disagree": 1, "too_close_to_tell": 2}}, "PBEsol against r²SCAN+rVV10": {"on_each_member's_sign": {"agree": 3, "disagree": 0}, "on_each_pair's_order": {"agree": 0, "disagree": 0, "too_close_to_tell": 3}, "mean_difference": -0.437, "mean_absolute_difference_as_percent_of_the_mean_size": 14.6, "mean_absolute_difference_in_changes_between_members_as_percent_of_their_mean_size": null}, "LDA against r²SCAN+rVV10": {"on_each_member's_sign": {"agree": 3, "disagree": 0}, "on_each_pair's_order": {"agree": 0, "disagree": 0, "too_close_to_tell": 3}, "mean_difference": -0.347, "mean_absolute_difference_as_percent_of_the_mean_size": 11.6, "mean_absolute_difference_in_changes_between_members_as_percent_of_their_mean_size": null}, "RPBE against r²SCAN+rVV10": {"on_each_member's_sign": {"agree": 3, "disagree": 0}, "on_each_pair's_order": {"agree": 0, "disagree": 0, "too_close_to_tell": 3}, "mean_difference": -0.37, "mean_absolute_difference_as_percent_of_the_mean_size": 12.3, "mean_absolute_difference_in_changes_between_members_as_percent_of_their_mean_size": null}, "TASK against r²SCAN+rVV10": {"on_each_member's_sign": {"agree": 3, "disagree": 0}, "on_each_pair's_order": {"agree": 0, "disagree": 0, "too_close_to_tell": 3}, "mean_difference": 0.8, "mean_absolute_difference_as_percent_of_the_mean_size": 26.7, "mean_absolute_difference_in_changes_between_members_as_percent_of_their_mean_size": null}}}, {"quantity": "the electron barrier at the top electrode, with the polarisation pointing away from it, with HSE06's band edges, in eV", "methods_and_checks": ["Each is a shorted, periodic stack at 0 K, relaxed in r²SCAN+rVV10 in VASP from one domain, with interfaces that the learned potential PET-MAD proposed. The other methods are single points on that structure. The electrodes are strained onto the film, by amounts and in cells that can differ between members. An alloy is one ordered arrangement. A stack with an electrode of pure Fe, Co or Ni has collinear spin, and any other has no spin, even if it's magnetic. A barrier is the distance from the Fermi level to the film's band edge, extrapolated to its outermost cations along the straight line of the electrostatic potential at its middle's atoms, whose slope is the field. In a polar (001) fluorite that line is fitted with a tail from each face, which falls to 31% a plane, so its field is the one that the middle would have without the faces' distortions. The values with HSE06's edges are r²SCAN+rVV10's, moved by HSE06's shift of the edge in the film's bulk, so for one bulk their changes are r²SCAN+rVV10's own. These ideal interfaces miss our marks against measured ones, which are rough, oxidised and full of defects. Our 52 barriers with HSE06's edges are a mean of 0.6 eV (28%) off, counting three that we couldn't calculate as wholly wrong, and their changes between electrodes 0.47 eV (94%), with 71% of signs right. In GaN the Fermi level always came out too near the valence band, by up to 1.2 eV. In our own tests, HSE06 in the whole stack differed from its edges alone by a mean of 0.15 eV, and by up to 0.7 (25%). An electrode twice as thick moved two stacks' barriers by up to 0.07 eV (3%), and Quantum ESPRESSO matched VASP's PBEsol barriers to a mean of 0.01 eV (under 1%). Faces of nearly the same energy can have very different barriers, and the search can miss a lower one. Between HfO₂, Hf₀.₅Zr₀.₅O₂ and ZrO₂ on one electrode, beyond the usual shift between those films, 30% of the barriers differed by over 0.25 eV (14% of their mean), and the worst by 2.5 eV, which can reverse the change on switching. So such a difference may come from the face that was found, and not from the film or electrode."], "members": [{"member": "Pt(111)", "note": "Its cell has 25 Å², with an electrode strained by up to 3%. It has doubts on a distorted electrode.", "HSE06's edges on r²SCAN+rVV10's line-up": 2.69}, {"member": "Ru(0001)", "note": "Its cell has 25 Å², with an electrode strained by up to 1%. It has doubts on the k-mesh.", "HSE06's edges on r²SCAN+rVV10's line-up": 2.6}, {"member": "Ti-ended TiN(111)", "note": "Its cell has 25 Å², with an electrode strained by up to 4%. The film is reconstructed at the face that the polarisation points towards, which can move a barrier by several tenths of an eV. It has doubts on spin.", "HSE06's edges on r²SCAN+rVV10's line-up": 3.07}]}, {"quantity": "the electron barrier at the top electrode, with the polarisation pointing away from it, in eV", "methods_and_checks": ["Each is a shorted, periodic stack at 0 K, relaxed in r²SCAN+rVV10 in VASP from one domain, with interfaces that the learned potential PET-MAD proposed. The other methods are single points on that structure. The electrodes are strained onto the film, by amounts and in cells that can differ between members. An alloy is one ordered arrangement. A stack with an electrode of pure Fe, Co or Ni has collinear spin, and any other has no spin, even if it's magnetic. A barrier is the distance from the Fermi level to the film's band edge, extrapolated to its outermost cations along the straight line of the electrostatic potential at its middle's atoms, whose slope is the field. In a polar (001) fluorite that line is fitted with a tail from each face, which falls to 31% a plane, so its field is the one that the middle would have without the faces' distortions. These ideal interfaces miss our marks against measured ones, which are rough, oxidised and full of defects. Our 52 barriers with HSE06's edges are a mean of 0.6 eV (28%) off, counting three that we couldn't calculate as wholly wrong, and their changes between electrodes 0.47 eV (94%), with 71% of signs right. In GaN the Fermi level always came out too near the valence band, by up to 1.2 eV. In our own tests, HSE06 in the whole stack differed from its edges alone by a mean of 0.15 eV, and by up to 0.7 (25%). An electrode twice as thick moved two stacks' barriers by up to 0.07 eV (3%), and Quantum ESPRESSO matched VASP's PBEsol barriers to a mean of 0.01 eV (under 1%). Faces of nearly the same energy can have very different barriers, and the search can miss a lower one. Between HfO₂, Hf₀.₅Zr₀.₅O₂ and ZrO₂ on one electrode, beyond the usual shift between those films, 30% of the barriers differed by over 0.25 eV (14% of their mean), and the worst by 2.5 eV, which can reverse the change on switching. So such a difference may come from the face that was found, and not from the film or electrode."], "members": [{"member": "Pt(111)", "note": "Its cell has 25 Å², with an electrode strained by up to 3%. It has doubts on a distorted electrode.", "r²SCAN+rVV10": 2.6, "PBEsol": 2.14, "LDA": 2.25, "RPBE": 2.2, "TASK": 3.42}, {"member": "Ru(0001)", "note": "Its cell has 25 Å², with an electrode strained by up to 1%. It has doubts on the k-mesh.", "r²SCAN+rVV10": 2.5, "PBEsol": 2.04, "LDA": 2.14, "RPBE": 2.12, "TASK": 3.3}, {"member": "Ti-ended TiN(111)", "note": "Its cell has 25 Å², with an electrode strained by up to 4%. The film is reconstructed at the face that the polarisation points towards, which can move a barrier by several tenths of an eV. It has doubts on spin.", "r²SCAN+rVV10": 2.97, "PBEsol": 2.54, "LDA": 2.66, "RPBE": 2.6, "TASK": 3.71}], "agreement": {"margin": 0.05, "all methods": {"on_each_member's_sign": {"agree": 3, "disagree": 0}, "on_each_pair's_order": {"agree": 3, "disagree": 0}}, "PBEsol against r²SCAN+rVV10": {"on_each_member's_sign": {"agree": 3, "disagree": 0}, "on_each_pair's_order": {"agree": 3, "disagree": 0}, "mean_difference": -0.45, "mean_absolute_difference_as_percent_of_the_mean_size": 16.7, "mean_absolute_difference_in_changes_between_members_as_percent_of_their_mean_size": 6.4}, "LDA against r²SCAN+rVV10": {"on_each_member's_sign": {"agree": 3, "disagree": 0}, "on_each_pair's_order": {"agree": 3, "disagree": 0}, "mean_difference": -0.34, "mean_absolute_difference_as_percent_of_the_mean_size": 12.6, "mean_absolute_difference_in_changes_between_members_as_percent_of_their_mean_size": 10.6}, "RPBE against r²SCAN+rVV10": {"on_each_member's_sign": {"agree": 3, "disagree": 0}, "on_each_pair's_order": {"agree": 3, "disagree": 0}, "mean_difference": -0.383, "mean_absolute_difference_as_percent_of_the_mean_size": 14.3, "mean_absolute_difference_in_changes_between_members_as_percent_of_their_mean_size": 6.4}, "TASK against r²SCAN+rVV10": {"on_each_member's_sign": {"agree": 3, "disagree": 0}, "on_each_pair's_order": {"agree": 3, "disagree": 0}, "mean_difference": 0.787, "mean_absolute_difference_as_percent_of_the_mean_size": 29.2, "mean_absolute_difference_in_changes_between_members_as_percent_of_their_mean_size": 17.0}}}, {"quantity": "the upward polarisation in the film's middle, as a share of the bulk's at the same strain, after relaxing from the upward state", "methods_and_checks": ["Each is a shorted, periodic stack at 0 K, relaxed in r²SCAN+rVV10 in VASP from one domain, with interfaces that the learned potential PET-MAD proposed. The other methods are single points on that structure. The electrodes are strained onto the film, by amounts and in cells that can differ between members. An alloy is one ordered arrangement. A stack with an electrode of pure Fe, Co or Ni has collinear spin, and any other has no spin, even if it's magnetic. The barriers' changes on switching also miss our mark. Eight are a mean of 0.7 eV (130%) from measured ones, which is worse than guessing no change. SrRuO₃'s screening length on BaTiO₃ is 2.1 and 3.4 times two measured ones. An electrode twice as thick moved two stacks' changes by 0.05 eV (14 and 10%). Faces of nearly the same energy can have very different barriers, and the search can miss a lower one. Between HfO₂, Hf₀.₅Zr₀.₅O₂ and ZrO₂ on one electrode, beyond the usual shift between those films, 30% of the barriers differed by over 0.25 eV (14% of their mean), and the worst by 2.5 eV, which can reverse the change on switching. So such a difference may come from the face that was found, and not from the film or electrode."], "members": [{"member": "Pt(111)", "note": "Its cell has 25 Å², with an electrode strained by up to 3%. It has doubts on a distorted electrode.", "r²SCAN+rVV10": 0.99}, {"member": "Ru(0001)", "note": "Its cell has 25 Å², with an electrode strained by up to 1%. It has doubts on the k-mesh.", "r²SCAN+rVV10": 1.0}, {"member": "Ti-ended TiN(111)", "note": "Its cell has 25 Å², with an electrode strained by up to 4%. The film is reconstructed at the face that the polarisation points towards, which can move a barrier by several tenths of an eV. It has doubts on spin.", "r²SCAN+rVV10": 1.02}]}, {"quantity": "the downward polarisation in the film's middle, as a share of the bulk's at the same strain, after relaxing from the downward state", "methods_and_checks": ["Each is a shorted, periodic stack at 0 K, relaxed in r²SCAN+rVV10 in VASP from one domain, with interfaces that the learned potential PET-MAD proposed. The other methods are single points on that structure. The electrodes are strained onto the film, by amounts and in cells that can differ between members. An alloy is one ordered arrangement. A stack with an electrode of pure Fe, Co or Ni has collinear spin, and any other has no spin, even if it's magnetic. The barriers' changes on switching also miss our mark. Eight are a mean of 0.7 eV (130%) from measured ones, which is worse than guessing no change. SrRuO₃'s screening length on BaTiO₃ is 2.1 and 3.4 times two measured ones. An electrode twice as thick moved two stacks' changes by 0.05 eV (14 and 10%). Faces of nearly the same energy can have very different barriers, and the search can miss a lower one. Between HfO₂, Hf₀.₅Zr₀.₅O₂ and ZrO₂ on one electrode, beyond the usual shift between those films, 30% of the barriers differed by over 0.25 eV (14% of their mean), and the worst by 2.5 eV, which can reverse the change on switching. So such a difference may come from the face that was found, and not from the film or electrode."], "members": [{"member": "Pt(111)", "note": "Its cell has 25 Å², with an electrode strained by up to 3%. It has doubts on a distorted electrode.", "r²SCAN+rVV10": 1.02}, {"member": "Ru(0001)", "note": "Its cell has 25 Å², with an electrode strained by up to 1%. It has doubts on the k-mesh.", "r²SCAN+rVV10": 1.01}, {"member": "Ti-ended TiN(111)", "note": "Its cell has 25 Å², with an electrode strained by up to 4%. The film is reconstructed at the face that the polarisation points towards, which can move a barrier by several tenths of an eV. It has doubts on spin.", "r²SCAN+rVV10": 0.99}]}, {"quantity": "the top electrode's electron barrier with the polarisation pointing away from it, less that with it pointing towards it, in eV", "methods_and_checks": ["Each is a shorted, periodic stack at 0 K, relaxed in r²SCAN+rVV10 in VASP from one domain, with interfaces that the learned potential PET-MAD proposed. The other methods are single points on that structure. The electrodes are strained onto the film, by amounts and in cells that can differ between members. An alloy is one ordered arrangement. A stack with an electrode of pure Fe, Co or Ni has collinear spin, and any other has no spin, even if it's magnetic. A barrier is the distance from the Fermi level to the film's band edge, extrapolated to its outermost cations along the straight line of the electrostatic potential at its middle's atoms, whose slope is the field. In a polar (001) fluorite that line is fitted with a tail from each face, which falls to 31% a plane, so its field is the one that the middle would have without the faces' distortions. A cubic electrode on a perovskite starts from one registry in both polarities, and otherwise each polarity has its own lowest interfaces. A change in their bonding can outweigh the imperfect screening, and reverse the sign. The barriers' changes on switching also miss our mark. Eight are a mean of 0.7 eV (130%) from measured ones, which is worse than guessing no change. SrRuO₃'s screening length on BaTiO₃ is 2.1 and 3.4 times two measured ones. An electrode twice as thick moved two stacks' changes by 0.05 eV (14 and 10%). Faces of nearly the same energy can have very different barriers, and the search can miss a lower one. Between HfO₂, Hf₀.₅Zr₀.₅O₂ and ZrO₂ on one electrode, beyond the usual shift between those films, 30% of the barriers differed by over 0.25 eV (14% of their mean), and the worst by 2.5 eV, which can reverse the change on switching. So such a difference may come from the face that was found, and not from the film or electrode."], "members": [{"member": "Pt(111)", "note": "Its cell has 25 Å², with an electrode strained by up to 3%. It has doubts on a distorted electrode.", "r²SCAN+rVV10": -0.42, "PBEsol": -0.42, "LDA": -0.4, "RPBE": -0.41, "TASK": -0.45}, {"member": "Ru(0001)", "note": "Its cell has 25 Å², with an electrode strained by up to 1%. It has doubts on the k-mesh.", "r²SCAN+rVV10": -0.47, "PBEsol": -0.48, "LDA": -0.45, "RPBE": -0.47, "TASK": -0.48}, {"member": "Ti-ended TiN(111)", "note": "Its cell has 25 Å², with an electrode strained by up to 4%. The film is reconstructed at the face that the polarisation points towards, which can move a barrier by several tenths of an eV. It has doubts on spin.", "r²SCAN+rVV10": -0.04, "PBEsol": -0.07, "LDA": -0.05, "RPBE": -0.08, "TASK": -0.03}], "agreement": {"margin": 0.05, "all methods": {"on_each_member's_sign": {"agree": 2, "disagree": 0, "too_close_to_tell": 1}, "on_each_pair's_order": {"agree": 2, "disagree": 0, "too_close_to_tell": 1}}, "PBEsol against r²SCAN+rVV10": {"on_each_member's_sign": {"agree": 2, "disagree": 0, "too_close_to_tell": 1}, "on_each_pair's_order": {"agree": 2, "disagree": 0, "too_close_to_tell": 1}, "mean_difference": -0.0133, "mean_absolute_difference_as_percent_of_the_mean_size": 4.3, "mean_absolute_difference_in_changes_between_members_as_percent_of_their_mean_size": 7.0}, "LDA against r²SCAN+rVV10": {"on_each_member's_sign": {"agree": 2, "disagree": 0, "too_close_to_tell": 1}, "on_each_pair's_order": {"agree": 2, "disagree": 0, "too_close_to_tell": 1}, "mean_difference": 0.01, "mean_absolute_difference_as_percent_of_the_mean_size": 5.4, "mean_absolute_difference_in_changes_between_members_as_percent_of_their_mean_size": 7.0}, "RPBE against r²SCAN+rVV10": {"on_each_member's_sign": {"agree": 2, "disagree": 0, "too_close_to_tell": 1}, "on_each_pair's_order": {"agree": 2, "disagree": 0, "too_close_to_tell": 1}, "mean_difference": -0.01, "mean_absolute_difference_as_percent_of_the_mean_size": 5.4, "mean_absolute_difference_in_changes_between_members_as_percent_of_their_mean_size": 11.6}, "TASK against r²SCAN+rVV10": {"on_each_member's_sign": {"agree": 2, "disagree": 0, "too_close_to_tell": 1}, "on_each_pair's_order": {"agree": 2, "disagree": 0, "too_close_to_tell": 1}, "mean_difference": -0.01, "mean_absolute_difference_as_percent_of_the_mean_size": 5.4, "mean_absolute_difference_in_changes_between_members_as_percent_of_their_mean_size": 9.3}}}, {"quantity": "the top electrode's effective screening length, in Å", "methods_and_checks": ["Each is a shorted, periodic stack at 0 K, relaxed in r²SCAN+rVV10 in VASP from one domain, with interfaces that the learned potential PET-MAD proposed. The other methods are single points on that structure. The electrodes are strained onto the film, by amounts and in cells that can differ between members. An alloy is one ordered arrangement. A stack with an electrode of pure Fe, Co or Ni has collinear spin, and any other has no spin, even if it's magnetic. A barrier is the distance from the Fermi level to the film's band edge, extrapolated to its outermost cations along the straight line of the electrostatic potential at its middle's atoms, whose slope is the field. In a polar (001) fluorite that line is fitted with a tail from each face, which falls to 31% a plane, so its field is the one that the middle would have without the faces' distortions. The effective screening length is ε₀ times the barrier's change on switching, over the displacement field's. A cubic electrode on a perovskite starts from one registry in both polarities, and otherwise each polarity has its own lowest interfaces. A change in their bonding can outweigh the imperfect screening, and reverse the sign. The barriers' changes on switching also miss our mark. Eight are a mean of 0.7 eV (130%) from measured ones, which is worse than guessing no change. SrRuO₃'s screening length on BaTiO₃ is 2.1 and 3.4 times two measured ones. An electrode twice as thick moved two stacks' changes by 0.05 eV (14 and 10%). Faces of nearly the same energy can have very different barriers, and the search can miss a lower one. Between HfO₂, Hf₀.₅Zr₀.₅O₂ and ZrO₂ on one electrode, beyond the usual shift between those films, 30% of the barriers differed by over 0.25 eV (14% of their mean), and the worst by 2.5 eV, which can reverse the change on switching. So such a difference may come from the face that was found, and not from the film or electrode."], "members": [{"member": "Pt(111)", "note": "Its cell has 25 Å², with an electrode strained by up to 3%. It has doubts on a distorted electrode.", "r²SCAN+rVV10": -0.014}, {"member": "Ru(0001)", "note": "Its cell has 25 Å², with an electrode strained by up to 1%. It has doubts on the k-mesh.", "r²SCAN+rVV10": -0.015}, {"member": "Ti-ended TiN(111)", "note": "Its cell has 25 Å², with an electrode strained by up to 4%. The film is reconstructed at the face that the polarisation points towards, which can move a barrier by several tenths of an eV. It has doubts on spin.", "r²SCAN+rVV10": -0.001}]}, {"quantity": "the built-in voltage, as the top's electron barrier less the bottom's at no displacement field, in V", "methods_and_checks": ["Each is a shorted, periodic stack at 0 K, relaxed in r²SCAN+rVV10 in VASP from one domain, with interfaces that the learned potential PET-MAD proposed. The other methods are single points on that structure. The electrodes are strained onto the film, by amounts and in cells that can differ between members. An alloy is one ordered arrangement. A stack with an electrode of pure Fe, Co or Ni has collinear spin, and any other has no spin, even if it's magnetic. A barrier is the distance from the Fermi level to the film's band edge, extrapolated to its outermost cations along the straight line of the electrostatic potential at its middle's atoms, whose slope is the field. In a polar (001) fluorite that line is fitted with a tail from each face, which falls to 31% a plane, so its field is the one that the middle would have without the faces' distortions. The four built-in voltages that we checked against measurements were a mean of 1.3 V (about 190%) off, and two had the wrong sign. Faces of nearly the same energy can have very different barriers, and the search can miss a lower one. Between HfO₂, Hf₀.₅Zr₀.₅O₂ and ZrO₂ on one electrode, beyond the usual shift between those films, 30% of the barriers differed by over 0.25 eV (14% of their mean), and the worst by 2.5 eV, which can reverse the change on switching. So such a difference may come from the face that was found, and not from the film or electrode."], "members": [{"member": "Pt(111)", "note": "Its cell has 25 Å², with an electrode strained by up to 3%. It has doubts on a distorted electrode.", "r²SCAN+rVV10": -0.69, "PBEsol": -0.64, "LDA": -0.64, "RPBE": -0.64, "TASK": -0.76}, {"member": "Ru(0001)", "note": "Its cell has 25 Å², with an electrode strained by up to 1%. It has doubts on the k-mesh.", "r²SCAN+rVV10": -0.41, "PBEsol": -0.37, "LDA": -0.36, "RPBE": -0.37, "TASK": -0.45}, {"member": "Ti-ended TiN(111)", "note": "Its cell has 25 Å², with an electrode strained by up to 4%. The film is reconstructed at the face that the polarisation points towards, which can move a barrier by several tenths of an eV. It has doubts on spin.", "r²SCAN+rVV10": 0.68, "PBEsol": 0.62, "LDA": 0.62, "RPBE": 0.62, "TASK": 0.72}], "agreement": {"margin": 0.05, "all methods": {"on_each_member's_sign": {"agree": 3, "disagree": 0}, "on_each_pair's_order": {"agree": 3, "disagree": 0}}, "PBEsol against r²SCAN+rVV10": {"on_each_member's_sign": {"agree": 3, "disagree": 0}, "on_each_pair's_order": {"agree": 3, "disagree": 0}, "mean_difference": 0.01, "mean_absolute_difference_as_percent_of_the_mean_size": 8.4, "mean_absolute_difference_in_changes_between_members_as_percent_of_their_mean_size": 8.0}, "LDA against r²SCAN+rVV10": {"on_each_member's_sign": {"agree": 3, "disagree": 0}, "on_each_pair's_order": {"agree": 3, "disagree": 0}, "mean_difference": 0.0133, "mean_absolute_difference_as_percent_of_the_mean_size": 9.0, "mean_absolute_difference_in_changes_between_members_as_percent_of_their_mean_size": 8.0}, "RPBE against r²SCAN+rVV10": {"on_each_member's_sign": {"agree": 3, "disagree": 0}, "on_each_pair's_order": {"agree": 3, "disagree": 0}, "mean_difference": 0.01, "mean_absolute_difference_as_percent_of_the_mean_size": 8.4, "mean_absolute_difference_in_changes_between_members_as_percent_of_their_mean_size": 8.0}, "TASK against r²SCAN+rVV10": {"on_each_member's_sign": {"agree": 3, "disagree": 0}, "on_each_pair's_order": {"agree": 3, "disagree": 0}, "mean_difference": -0.0233, "mean_absolute_difference_as_percent_of_the_mean_size": 8.4, "mean_absolute_difference_in_changes_between_members_as_percent_of_their_mean_size": 8.0}}}, {"quantity": "the energy polarised upwards less downwards, in J/m²", "methods_and_checks": ["Each is a shorted, periodic stack at 0 K, relaxed in r²SCAN+rVV10 in VASP from one domain, with interfaces that the learned potential PET-MAD proposed. The other methods are single points on that structure. The electrodes are strained onto the film, by amounts and in cells that can differ between members. An alloy is one ordered arrangement. A stack with an electrode of pure Fe, Co or Ni has collinear spin, and any other has no spin, even if it's magnetic. These energies have no measured values to be checked against. Faces of nearly the same energy can have very different barriers, and the search can miss a lower one. Between HfO₂, Hf₀.₅Zr₀.₅O₂ and ZrO₂ on one electrode, beyond the usual shift between those films, 30% of the barriers differed by over 0.25 eV (14% of their mean), and the worst by 2.5 eV, which can reverse the change on switching. So such a difference may come from the face that was found, and not from the film or electrode."], "members": [{"member": "Pt(111)", "note": "Its cell has 25 Å², with an electrode strained by up to 3%. It has doubts on a distorted electrode.", "r²SCAN+rVV10": -0.09, "PBEsol": 0.14, "LDA": 0.1, "RPBE": 0.1}, {"member": "Ru(0001)", "note": "Its cell has 25 Å², with an electrode strained by up to 1%. It has doubts on the k-mesh.", "r²SCAN+rVV10": -1.17, "PBEsol": -1.01, "LDA": -1.06, "RPBE": -0.94}, {"member": "Ti-ended TiN(111)", "note": "Its cell has 25 Å², with an electrode strained by up to 4%. The film is reconstructed at the face that the polarisation points towards, which can move a barrier by several tenths of an eV. It has doubts on spin.", "r²SCAN+rVV10": -1.59, "PBEsol": -1.68, "LDA": -1.71, "RPBE": -1.78}], "agreement": {"margin": 0.03, "all methods": {"on_each_member's_sign": {"agree": 2, "disagree": 1}, "on_each_pair's_order": {"agree": 3, "disagree": 0}}, "PBEsol against r²SCAN+rVV10": {"on_each_member's_sign": {"agree": 2, "disagree": 1}, "on_each_pair's_order": {"agree": 3, "disagree": 0}, "mean_difference": 0.1, "mean_absolute_difference_as_percent_of_the_mean_size": 16.8, "mean_absolute_difference_in_changes_between_members_as_percent_of_their_mean_size": 21.3}, "LDA against r²SCAN+rVV10": {"on_each_member's_sign": {"agree": 2, "disagree": 1}, "on_each_pair's_order": {"agree": 3, "disagree": 0}, "mean_difference": 0.06, "mean_absolute_difference_as_percent_of_the_mean_size": 14.7, "mean_absolute_difference_in_changes_between_members_as_percent_of_their_mean_size": 20.7}, "RPBE against r²SCAN+rVV10": {"on_each_member's_sign": {"agree": 2, "disagree": 1}, "on_each_pair's_order": {"agree": 3, "disagree": 0}, "mean_difference": 0.0767, "mean_absolute_difference_as_percent_of_the_mean_size": 21.4, "mean_absolute_difference_in_changes_between_members_as_percent_of_their_mean_size": 28.0}}}, {"quantity": "the energy of the change, with the film polarised upwards, in eV for each atom or OH added, removed or replaced, against the gases' molecules", "methods_and_checks": ["Each is a shorted, periodic stack at 0 K, relaxed in r²SCAN+rVV10 in VASP from one domain, with interfaces that the learned potential PET-MAD proposed. The other methods are single points on that structure. The electrodes are strained onto the film, by amounts and in cells that can differ between members. An alloy is one ordered arrangement. A stack with an electrode of pure Fe, Co or Ni has collinear spin, and any other has no spin, even if it's magnetic. These energies have no measured values to be checked against. Faces of nearly the same energy can have very different barriers, and the search can miss a lower one. Between HfO₂, Hf₀.₅Zr₀.₅O₂ and ZrO₂ on one electrode, beyond the usual shift between those films, 30% of the barriers differed by over 0.25 eV (14% of their mean), and the worst by 2.5 eV, which can reverse the change on switching. So such a difference may come from the face that was found, and not from the film or electrode."], "members": [{"member": "Pt(111)", "note": "Its cell has 25 Å², with an electrode strained by up to 3%. It has doubts on a distorted electrode.", "r²SCAN+rVV10": 0.98, "PBEsol": 1.09, "LDA": 0.72, "RPBE": 1.56}, {"member": "Ru(0001)", "note": "Its cell has 25 Å², with an electrode strained by up to 1%. It has doubts on the k-mesh.", "r²SCAN+rVV10": -1.16, "PBEsol": -1.07, "LDA": -1.49, "RPBE": -0.37}, {"member": "Ti-ended TiN(111)", "note": "Its cell has 25 Å², with an electrode strained by up to 4%. The film is reconstructed at the face that the polarisation points towards, which can move a barrier by several tenths of an eV. It has doubts on spin.", "r²SCAN+rVV10": -2.19, "PBEsol": -1.87, "LDA": -2.23, "RPBE": -1.47}], "agreement": {"margin": 0.05, "all methods": {"on_each_member's_sign": {"agree": 3, "disagree": 0}, "on_each_pair's_order": {"agree": 3, "disagree": 0}}, "PBEsol against r²SCAN+rVV10": {"on_each_member's_sign": {"agree": 3, "disagree": 0}, "on_each_pair's_order": {"agree": 3, "disagree": 0}, "mean_difference": 0.173, "mean_absolute_difference_as_percent_of_the_mean_size": 12.0, "mean_absolute_difference_in_changes_between_members_as_percent_of_their_mean_size": 7.3}, "LDA against r²SCAN+rVV10": {"on_each_member's_sign": {"agree": 3, "disagree": 0}, "on_each_pair's_order": {"agree": 3, "disagree": 0}, "mean_difference": -0.21, "mean_absolute_difference_as_percent_of_the_mean_size": 14.5, "mean_absolute_difference_in_changes_between_members_as_percent_of_their_mean_size": 9.1}, "RPBE against r²SCAN+rVV10": {"on_each_member's_sign": {"agree": 3, "disagree": 0}, "on_each_pair's_order": {"agree": 3, "disagree": 0}, "mean_difference": 0.697, "mean_absolute_difference_as_percent_of_the_mean_size": 48.3, "mean_absolute_difference_in_changes_between_members_as_percent_of_their_mean_size": 6.6}}}, {"quantity": "the energy of the change, with the film polarised downwards, in eV for each atom or OH added, removed or replaced, against the gases' molecules", "methods_and_checks": ["Each is a shorted, periodic stack at 0 K, relaxed in r²SCAN+rVV10 in VASP from one domain, with interfaces that the learned potential PET-MAD proposed. The other methods are single points on that structure. The electrodes are strained onto the film, by amounts and in cells that can differ between members. An alloy is one ordered arrangement. A stack with an electrode of pure Fe, Co or Ni has collinear spin, and any other has no spin, even if it's magnetic. These energies have no measured values to be checked against. Faces of nearly the same energy can have very different barriers, and the search can miss a lower one. Between HfO₂, Hf₀.₅Zr₀.₅O₂ and ZrO₂ on one electrode, beyond the usual shift between those films, 30% of the barriers differed by over 0.25 eV (14% of their mean), and the worst by 2.5 eV, which can reverse the change on switching. So such a difference may come from the face that was found, and not from the film or electrode."], "members": [{"member": "Pt(111)", "note": "Its cell has 25 Å², with an electrode strained by up to 3%. It has doubts on a distorted electrode.", "r²SCAN+rVV10": 1.12, "PBEsol": 0.88, "LDA": 0.56, "RPBE": 1.4}, {"member": "Ru(0001)", "note": "Its cell has 25 Å², with an electrode strained by up to 1%. It has doubts on the k-mesh.", "r²SCAN+rVV10": 0.66, "PBEsol": 0.51, "LDA": 0.16, "RPBE": 1.1}, {"member": "Ti-ended TiN(111)", "note": "Its cell has 25 Å², with an electrode strained by up to 4%. The film is reconstructed at the face that the polarisation points towards, which can move a barrier by several tenths of an eV. It has doubts on spin.", "r²SCAN+rVV10": 0.29, "PBEsol": 0.75, "LDA": 0.44, "RPBE": 1.3}], "agreement": {"margin": 0.05, "all methods": {"on_each_member's_sign": {"agree": 3, "disagree": 0}, "on_each_pair's_order": {"agree": 2, "disagree": 1}}, "PBEsol against r²SCAN+rVV10": {"on_each_member's_sign": {"agree": 3, "disagree": 0}, "on_each_pair's_order": {"agree": 2, "disagree": 1}, "mean_difference": 0.0233, "mean_absolute_difference_as_percent_of_the_mean_size": 41.1, "mean_absolute_difference_in_changes_between_members_as_percent_of_their_mean_size": 84.3}, "LDA against r²SCAN+rVV10": {"on_each_member's_sign": {"agree": 3, "disagree": 0}, "on_each_pair's_order": {"agree": 2, "disagree": 1}, "mean_difference": -0.303, "mean_absolute_difference_as_percent_of_the_mean_size": 58.5, "mean_absolute_difference_in_changes_between_members_as_percent_of_their_mean_size": 85.5}, "RPBE against r²SCAN+rVV10": {"on_each_member's_sign": {"agree": 3, "disagree": 0}, "on_each_pair's_order": {"agree": 2, "disagree": 1}, "mean_difference": 0.577, "mean_absolute_difference_as_percent_of_the_mean_size": 83.6, "mean_absolute_difference_in_changes_between_members_as_percent_of_their_mean_size": 88.0}}}]}